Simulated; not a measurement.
{"material": "amorphous Mg₀.₇Al₀.₃O₁.₁₅ on GaN", "family": "amorphous insulators on GaN and silicon carbide", "design": {"channel": "GaN", "host": "Mg", "guest": "Al", "share": 0.3, "nitrogen": 0}, "what": "one periodic stack of amorphous Mg₀.₇Al₀.₃O₁.₁₅ and GaN(0001), with two interfaces", "formula": "Al18Ga120Mg42H18N120O78", "method": "Quenched from the melt with the learned potential PET-MAD, and partly relaxed in r²SCAN with the channel's inner planes held. The barriers use this stack's line-up, HSE06 edges for the channel, and dielectric-dependent PBE0 edges for the vibrating glass. The channel is two mirrored halves, whose backs are capped with hydrogen and face each other across a gap.", "check_against_measurements": {"summary": "Barriers for holes were compared with 18 photoemission values from three groups, mostly of simple oxides on GaN. A change of insulator within one group's values was 0.63 eV off, against 1.03 eV for predicting no change, but among the metal oxides alone it was hardly better than predicting no change. Barriers for electrons failed the same check (1.6 eV off, no better than no change), and oxynitrides, the interface's own dipole and the other properties are unchecked.", "properties": {"barrier for holes": {"bar": "missed, with an error in a change of 0.63 eV, where 0.5 was allowed and predicting no change gives 1.03", "least_change_taken_as_resolved": "0.65 eV"}}, "failed": {"barrier for electrons": "an error in a change of 1.63 eV, against a bar of 0.50 and 1.60 for predicting no change"}}, "known_limit": "Against 12 measured cases on GaN and SiC, ten of this method's conduction edges were within about 0.8 eV, as often high as low. MgO's was about 3 eV too low, and that of an oxide of Al and Ti 1.5 eV too high. So a change in the barrier for electrons between insulators was no better than predicting none.", "caveats": ["By our own rule, a cell is partly crystallised if its cations' strongest Bragg peak is over half a perfect crystal's. Glassy ones have 0.15 to 0.4 of it, and some lie between.", "The hybrid's gaps of these glasses can miss those of real films by about 2 eV either way. Silica's is 9.9 eV against a measured 8.9 (Afanas'ev and Stesmans, 2000), and MgO's barriers on GaN are 2.3 eV for holes and 0.1 for electrons, against a measured 1.2 and 2.8 (Supardan and colleagues, 2019)."], "why_null": "On GaN, this method put the conduction edge about 3 eV too low for MgO, and 1.5 eV too high for an oxide of Al and Ti, so it gives no barrier for electrons for insulators like those.", "against_photoemission": "This very pair wasn't compared. In the check's MgO on GaN, the insulator's conduction edge over the channel's valence edge is 2.91 eV below one group's measured value, and the barrier for holes is 1.12 eV above one group's measured value. This design may miss by another amount.", "quench_ps": 13.8, "partly_crystallised": false, "strongest_bragg_peak_of_the_cations": 0.269, "barriers_ev": {"electrons": null, "holes": 1.304}, "r2scan_gap_at_one_k_point_ev": 1.906, "largest_force_left_ev_angstrom": 0.058, "structure_from_learned_potential": {"lattice_angstrom": [[9.567, 5.524, 0.0], [-9.567, 5.524, 0.0], [0.0, 0.0, 46.017]], "sites_fractional": [["Ga", 0.9972, 0.497, 0.6064], ["Ga", 0.1655, 0.8357, 0.6104], ["Ga", 0.9983, 0.9978, 0.6106], ["Ga", 0.1643, 0.3305, 0.6105], ["Ga", 0.3252, 0.6605, 0.6103], ["Ga", 0.3288, 0.1632, 0.6088], ["Ga", 0.5021, 0.5055, 0.6081], ["Ga", 0.6694, 0.831, 0.6079], ["Ga", 0.494, 0.9984, 0.61], ["Ga", 0.6668, 0.3297, 0.6081], ["Ga", 0.8314, 0.6675, 0.6086], ["Ga", 0.8306, 0.1629, 0.6082], ["N", 0.1644, 0.6673, 0.5958], ["N", 0.3306, 0.9984, 0.5951], ["N", 0.1633, 0.1659, 0.5959], ["N", 0.3298, 0.4972, 0.5963], ["N", 0.4965, 0.8293, 0.5973], ["N", 0.4989, 0.3339, 0.5962], ["N", 0.6669, 0.6663, 0.5938], ["N", 0.8331, 0.9987, 0.5952], ["N", 0.6631, 0.1613, 0.5953], ["N", 0.8312, 0.4996, 0.5951], ["N", 0.9992, 0.8326, 0.5957], ["N", 0.9991, 0.3301, 0.595], ["Ga", 0.1671, 0.6678, 0.5531], ["Ga", 0.3329, 0.9996, 0.553], ["Ga", 0.1659, 0.1665, 0.5534], ["Ga", 0.3325, 0.4995, 0.5533], ["Ga", 0.4994, 0.8329, 0.5538], ["Ga", 0.4997, 0.3333, 0.5533], ["Ga", 0.667, 0.6667, 0.5521], ["Ga", 0.8339, 0.9999, 0.553], ["Ga", 0.666, 0.1656, 0.5529], ["Ga", 0.8328, 0.5003, 0.5527], ["Ga", 0.0004, 0.8337, 0.5534], ["Ga", 0.0003, 0.3325, 0.5527], ["N", 0.0, 0.5, 0.5394], ["N", 0.1667, 0.8333, 0.5394], ["N", 0.0, 0.0, 0.5394], ["N", 0.1667, 0.3333, 0.5394], ["N", 0.3333, 0.6667, 0.5394], ["N", 0.3333, 0.1667, 0.5394], ["N", 0.5, 0.5, 0.5394], ["N", 0.6667, 0.8333, 0.5394], ["N", 0.5, 0.0, 0.5394], ["N", 0.6667, 0.3333, 0.5394], ["N", 0.8333, 0.6667, 0.5394], ["N", 0.8333, 0.1667, 0.5394], ["Ga", 0.0, 0.5, 0.4968], ["Ga", 0.1667, 0.8333, 0.4968], ["Ga", 0.0, 0.0, 0.4968], ["Ga", 0.1667, 0.3333, 0.4968], ["Ga", 0.3333, 0.6667, 0.4968], ["Ga", 0.3333, 0.1667, 0.4968], ["Ga", 0.5, 0.5, 0.4968], ["Ga", 0.6667, 0.8333, 0.4968], ["Ga", 0.5, 0.0, 0.4968], ["Ga", 0.6667, 0.3333, 0.4968], ["Ga", 0.8333, 0.6667, 0.4968], ["Ga", 0.8333, 0.1667, 0.4968], ["N", 0.1667, 0.6667, 0.4829], ["N", 0.3333, 1.0, 0.4829], ["N", 0.1667, 0.1667, 0.4829], ["N", 0.3333, 0.5, 0.4829], ["N", 0.5, 0.8333, 0.4829], ["N", 0.5, 0.3333, 0.4829], ["N", 0.6667, 0.6667, 0.4829], ["N", 0.8333, 1.0, 0.4829], ["N", 0.6667, 0.1667, 0.4829], ["N", 0.8333, 0.5, 0.4829], ["N", 0.0, 0.8333, 0.4829], ["N", 1.0, 0.3333, 0.4829], ["Ga", 0.1667, 0.6667, 0.4404], ["Ga", 0.3333, 1.0, 0.4404], ["Ga", 0.1667, 0.1667, 0.4404], ["Ga", 0.3333, 0.5, 0.4404], ["Ga", 0.5, 0.8333, 0.4404], ["Ga", 0.5, 0.3333, 0.4404], ["Ga", 0.6667, 0.6667, 0.4404], ["Ga", 0.8333, 1.0, 0.4404], ["Ga", 0.6667, 0.1667, 0.4404], ["Ga", 0.8333, 0.5, 0.4404], ["Ga", 0.0, 0.8333, 0.4404], ["Ga", 1.0, 0.3333, 0.4404], ["N", 0.0, 0.5, 0.4265], ["N", 0.1667, 0.8333, 0.4265], ["N", 0.0, 0.0, 0.4265], ["N", 0.1667, 0.3333, 0.4265], ["N", 0.3333, 0.6667, 0.4265], ["N", 0.3333, 0.1667, 0.4265], ["N", 0.5, 0.5, 0.4265], ["N", 0.6667, 0.8333, 0.4265], ["N", 0.5, 0.0, 0.4265], ["N", 0.6667, 0.3333, 0.4265], ["N", 0.8333, 0.6667, 0.4265], ["N", 0.8333, 0.1667, 0.4265], ["Ga", 0.0, 0.5, 0.384], ["Ga", 0.1667, 0.8333, 0.384], ["Ga", 0.0, 0.0, 0.384], ["Ga", 0.1667, 0.3333, 0.384], ["Ga", 0.3333, 0.6667, 0.384], ["Ga", 0.3333, 0.1667, 0.384], ["Ga", 0.5, 0.5, 0.384], ["Ga", 0.6667, 0.8333, 0.384], ["Ga", 0.5, 0.0, 0.384], ["Ga", 0.6667, 0.3333, 0.384], ["Ga", 0.8333, 0.6667, 0.384], ["Ga", 0.8333, 0.1667, 0.384], ["N", 0.1667, 0.6667, 0.3701], ["N", 0.3333, 1.0, 0.3701], ["N", 0.1667, 0.1667, 0.3701], ["N", 0.3333, 0.5, 0.3701], ["N", 0.5, 0.8333, 0.3701], ["N", 0.5, 0.3333, 0.3701], ["N", 0.6667, 0.6667, 0.3701], ["N", 0.8333, 1.0, 0.3701], ["N", 0.6667, 0.1667, 0.3701], ["N", 0.8333, 0.5, 0.3701], ["N", 0.0, 0.8333, 0.3701], ["N", 1.0, 0.3333, 0.3701], ["H", 0.3333, 1.0, 0.3479], ["H", 0.1667, 0.1667, 0.3479], ["H", 0.3333, 0.5, 0.3479], ["H", 0.5, 0.8333, 0.3479], ["H", 0.6667, 0.6667, 0.3479], ["H", 0.6667, 0.1667, 0.3479], ["H", 0.8333, 0.5, 0.3479], ["H", 0.0, 0.8333, 0.3479], ["H", 1.0, 0.3333, 0.3479], ["Ga", 0.0085, 0.5073, 0.9996], ["Ga", 0.171, 0.8365, 0.9968], ["Ga", 0.0119, 0.0115, 0.9986], ["Ga", 0.173, 0.3414, 0.0038], ["Ga", 0.3419, 0.6784, 0.9982], ["Ga", 0.3428, 0.1743, 0.0008], ["Ga", 0.5069, 0.5105, 0.0002], ["Ga", 0.6745, 0.8359, 0.9998], ["Ga", 0.5083, 0.0065, 0.9977], ["Ga", 0.6699, 0.3425, 0.0006], ["Ga", 0.8367, 0.6705, 0.001], ["Ga", 0.8377, 0.174, 0.0026], ["N", 0.174, 0.6734, 0.0136], ["N", 0.3395, 0.0033, 0.012], ["N", 0.174, 0.1731, 0.0148], ["N", 0.34, 0.5105, 0.0138], ["N", 0.5095, 0.8417, 0.0131], ["N", 0.5053, 0.3435, 0.0147], ["N", 0.6716, 0.6721, 0.0152], ["N", 0.841, 0.006, 0.0127], ["N", 0.6696, 0.173, 0.0142], ["N", 0.8408, 0.5046, 0.0138], ["N", 0.0062, 0.8419, 0.0126], ["N", 0.0046, 0.3392, 0.0153], ["Ga", 0.168, 0.6679, 0.0558], ["Ga", 0.334, 0.9995, 0.0554], ["Ga", 0.1672, 0.1665, 0.0569], ["Ga", 0.3353, 0.5027, 0.0565], ["Ga", 0.5011, 0.8345, 0.0557], ["Ga", 0.5007, 0.3349, 0.0567], ["Ga", 0.6671, 0.6672, 0.0569], ["Ga", 0.8345, 0.0001, 0.0561], ["Ga", 0.6659, 0.1669, 0.0565], ["Ga", 0.8345, 0.5003, 0.0563], ["Ga", 0.0017, 0.8348, 0.0556], ["Ga", 0.0004, 0.3346, 0.0573], ["N", 0.0, 0.5, 0.0703], ["N", 0.1667, 0.8333, 0.0703], ["N", 0.0, 0.0, 0.0703], ["N", 0.1667, 0.3333, 0.0703], ["N", 0.3333, 0.6667, 0.0703], ["N", 0.3333, 0.1667, 0.0703], ["N", 0.5, 0.5, 0.0703], ["N", 0.6667, 0.8333, 0.0703], ["N", 0.5, 0.0, 0.0703], ["N", 0.6667, 0.3333, 0.0703], ["N", 0.8333, 0.6667, 0.0703], ["N", 0.8333, 0.1667, 0.0703], ["Ga", 0.0, 0.5, 0.1129], ["Ga", 0.1667, 0.8333, 0.1129], ["Ga", 0.0, 0.0, 0.1129], ["Ga", 0.1667, 0.3333, 0.1129], ["Ga", 0.3333, 0.6667, 0.1129], ["Ga", 0.3333, 0.1667, 0.1129], ["Ga", 0.5, 0.5, 0.1129], ["Ga", 0.6667, 0.8333, 0.1129], ["Ga", 0.5, 0.0, 0.1129], ["Ga", 0.6667, 0.3333, 0.1129], ["Ga", 0.8333, 0.6667, 0.1129], ["Ga", 0.8333, 0.1667, 0.1129], ["N", 0.1667, 0.6667, 0.1268], ["N", 0.3333, 1.0, 0.1268], ["N", 0.1667, 0.1667, 0.1268], ["N", 0.3333, 0.5, 0.1268], ["N", 0.5, 0.8333, 0.1268], ["N", 0.5, 0.3333, 0.1268], ["N", 0.6667, 0.6667, 0.1268], ["N", 0.8333, 1.0, 0.1268], ["N", 0.6667, 0.1667, 0.1268], ["N", 0.8333, 0.5, 0.1268], ["N", 0.0, 0.8333, 0.1268], ["N", 1.0, 0.3333, 0.1268], ["Ga", 0.1667, 0.6667, 0.1693], ["Ga", 0.3333, 1.0, 0.1693], ["Ga", 0.1667, 0.1667, 0.1693], ["Ga", 0.3333, 0.5, 0.1693], ["Ga", 0.5, 0.8333, 0.1693], ["Ga", 0.5, 0.3333, 0.1693], ["Ga", 0.6667, 0.6667, 0.1693], ["Ga", 0.8333, 1.0, 0.1693], ["Ga", 0.6667, 0.1667, 0.1693], ["Ga", 0.8333, 0.5, 0.1693], ["Ga", 0.0, 0.8333, 0.1693], ["Ga", 1.0, 0.3333, 0.1693], ["N", 0.0, 0.5, 0.1832], ["N", 0.1667, 0.8333, 0.1832], ["N", 0.0, 0.0, 0.1832], ["N", 0.1667, 0.3333, 0.1832], ["N", 0.3333, 0.6667, 0.1832], ["N", 0.3333, 0.1667, 0.1832], ["N", 0.5, 0.5, 0.1832], ["N", 0.6667, 0.8333, 0.1832], ["N", 0.5, 0.0, 0.1832], ["N", 0.6667, 0.3333, 0.1832], ["N", 0.8333, 0.6667, 0.1832], ["N", 0.8333, 0.1667, 0.1832], ["Ga", 0.0, 0.5, 0.2258], ["Ga", 0.1667, 0.8333, 0.2258], ["Ga", 0.0, 0.0, 0.2258], ["Ga", 0.1667, 0.3333, 0.2258], ["Ga", 0.3333, 0.6667, 0.2258], ["Ga", 0.3333, 0.1667, 0.2258], ["Ga", 0.5, 0.5, 0.2258], ["Ga", 0.6667, 0.8333, 0.2258], ["Ga", 0.5, 0.0, 0.2258], ["Ga", 0.6667, 0.3333, 0.2258], ["Ga", 0.8333, 0.6667, 0.2258], ["Ga", 0.8333, 0.1667, 0.2258], ["N", 0.1667, 0.6667, 0.2397], ["N", 0.3333, 1.0, 0.2397], ["N", 0.1667, 0.1667, 0.2397], ["N", 0.3333, 0.5, 0.2397], ["N", 0.5, 0.8333, 0.2397], ["N", 0.5, 0.3333, 0.2397], ["N", 0.6667, 0.6667, 0.2397], ["N", 0.8333, 1.0, 0.2397], ["N", 0.6667, 0.1667, 0.2397], ["N", 0.8333, 0.5, 0.2397], ["N", 0.0, 0.8333, 0.2397], ["N", 1.0, 0.3333, 0.2397], ["H", 0.3333, 1.0, 0.2618], ["H", 0.1667, 0.1667, 0.2618], ["H", 0.3333, 0.5, 0.2618], ["H", 0.5, 0.8333, 0.2618], ["H", 0.6667, 0.6667, 0.2618], ["H", 0.6667, 0.1667, 0.2618], ["H", 0.8333, 0.5, 0.2618], ["H", 0.0, 0.8333, 0.2618], ["H", 1.0, 0.3333, 0.2618], ["Mg", 0.5821, 0.583, 0.8787], ["Mg", 0.1683, 0.1651, 0.673], ["O", 0.6905, 0.8251, 0.9592], ["Al", 0.6901, 0.6689, 0.9395], ["Mg", 0.2979, 0.5633, 0.7741], ["O", 0.0334, 0.4939, 0.9601], ["O", 0.6592, 0.4888, 0.6935], ["O", 0.2675, 0.8041, 0.8912], ["O", 0.6806, 0.0073, 0.6931], ["Mg", 0.6644, 0.1188, 0.8376], ["O", 0.3633, 0.6977, 0.958], ["Mg", 0.3229, 0.8592, 0.7603], ["O", 0.845, 0.2037, 0.9618], ["O", 0.754, 0.4555, 0.8599], ["O", 0.8877, 0.99, 0.8575], ["Mg", 0.3617, 0.5133, 0.6752], ["Mg", 0.8569, 0.9751, 0.9374], ["O", 0.5477, 0.9327, 0.8608], ["Mg", 0.3342, 0.3656, 0.8247], ["Mg", 0.3862, 0.0824, 0.8111], ["Mg", 0.4361, 0.8263, 0.8247], ["Mg", 0.8234, 0.4981, 0.666], ["O", 0.0694, 0.5467, 0.8579], ["O", 0.1619, 0.1469, 0.7525], ["O", 0.8544, 0.8146, 0.9174], ["O", 0.0395, 0.0547, 0.9573], ["O", 0.818, 0.664, 0.6489], ["O", 0.1644, 0.3506, 0.8473], ["O", 0.7372, 0.7312, 0.8545], ["Mg", 0.7777, 0.4137, 0.7847], ["Al", 0.5579, 0.8626, 0.7154], ["Mg", 0.8493, 0.1609, 0.7181], ["O", 0.704, 0.7928, 0.7983], ["Mg", 0.3517, 0.526, 0.9393], ["Mg", 0.6432, 0.1489, 0.6709], ["Mg", 0.8281, 0.6325, 0.837], ["O", 0.1697, 0.5821, 0.747], ["Mg", 0.3268, 0.0179, 0.6756], ["Mg", 0.8165, 0.5904, 0.7218], ["O", 0.5245, 0.3615, 0.75], ["Mg", 0.9111, 0.8436, 0.8774], ["O", 0.6248, 0.9937, 0.8028], ["O", 0.7412, 0.2694, 0.913], ["O", 0.4835, 0.9893, 0.6505], ["Al", 0.2014, 0.2087, 0.9468], ["O", 0.9963, 0.9948, 0.6501], ["Mg", 0.9778, 0.7556, 0.9385], ["O", 0.4061, 0.0693, 0.7688], ["Mg", 0.1379, 0.6603, 0.6655], ["O", 0.9325, 0.5942, 0.8064], ["O", 0.3283, 0.1661, 0.6484], ["Mg", 0.0128, 0.5055, 0.7219], ["O", 0.675, 0.8197, 0.6482], ["O", 0.8434, 0.2224, 0.861], ["O", 0.9228, 0.0864, 0.8037], ["O", 0.5163, 0.5326, 0.9595], ["Mg", 0.001, 0.8321, 0.6737], ["O", 0.7929, 0.7762, 0.698], ["O", 0.9459, 0.3422, 0.6977], ["Al", 0.6712, 0.6681, 0.6697], ["O", 0.6462, 0.5231, 0.9136], ["Mg", 0.5019, 0.3622, 0.9396], ["O", 0.6685, 0.3234, 0.6482], ["Al", 0.8288, 0.1873, 0.8981], ["Mg", 0.7972, 0.1488, 0.7857], ["Al", 0.7712, 0.7977, 0.7362], ["O", 0.3119, 0.6539, 0.6513], ["O", 0.1661, 0.3404, 0.9625], ["O", 0.6418, 0.3176, 0.961], ["Al", 0.0126, 0.3366, 0.9476], ["O", 0.716, 0.6344, 0.7536], ["Al", 0.6031, 0.8517, 0.782], ["O", 0.2989, 0.3201, 0.9176], ["O", 0.1374, 0.5149, 0.8011], ["O", 0.1572, 0.9988, 0.6972], ["O", 0.9744, 0.0936, 0.704], ["O", 0.9914, 0.481, 0.6469], ["Mg", 0.0846, 0.07, 0.7908], ["O", 0.8135, 0.653, 0.9621], ["Al", 0.5721, 0.5035, 0.7762], ["O", 0.6638, 0.8679, 0.7447], ["O", 0.7435, 0.185, 0.7481], ["Mg", 0.1104, 0.8071, 0.8209], ["Al", 0.6842, 0.1944, 0.9479], ["Mg", 0.5442, 0.1122, 0.738], ["Al", 0.5089, 0.3491, 0.7128], ["Mg", 0.683, 0.8836, 0.8779], ["O", 0.5182, 0.5258, 0.6487], ["O", 0.3696, 0.3483, 0.6932], ["O", 0.5081, 0.7064, 0.694], ["O", 0.9795, 0.876, 0.8091], ["O", 0.9869, 0.6216, 0.9111], ["O", 0.5536, 0.0225, 0.9575], ["Mg", 0.4998, 0.3378, 0.6603], ["Mg", 0.7885, 0.4688, 0.9045], ["O", 0.7929, 0.2864, 0.8099], ["O", 0.1365, 0.7801, 0.7773], ["O", 0.1489, 0.3322, 0.6523], ["O", 0.0013, 0.2641, 0.9126], ["O", 0.4068, 0.4757, 0.7855], ["Mg", 0.9769, 0.1805, 0.842], ["Mg", 0.1788, 0.6624, 0.9369], ["Mg", 0.8883, 0.4084, 0.8423], ["O", 0.1503, 0.8067, 0.958], ["O", 0.5125, 0.1946, 0.6994], ["O", 0.2769, 0.1796, 0.8077], ["Al", 0.0919, 0.6868, 0.8803], ["Al", 0.9878, 0.3275, 0.6623], ["Mg", 0.9381, 0.7465, 0.7758], ["O", 0.3425, 0.2022, 0.9616], ["O", 0.5443, 0.7189, 0.9041], ["Al", 0.5882, 0.3607, 0.8421], ["O", 0.4202, 0.7639, 0.7812], ["O", 0.4333, 0.9084, 0.7234], ["O", 0.4773, 0.4191, 0.854], ["Al", 0.8403, 0.9019, 0.8221], ["O", 0.237, 0.5456, 0.9094], ["O", 0.9781, 0.6288, 0.6936], ["Al", 0.0672, 0.0314, 0.7256], ["Mg", 0.5012, 0.8219, 0.6606], ["Mg", 0.8337, 0.9875, 0.6716], ["O", 0.6372, 0.4447, 0.8052], ["Mg", 0.3454, 0.213, 0.7668], ["Al", 0.1864, 0.5194, 0.8375], ["Mg", 0.5492, 0.8548, 0.9387], ["O", 0.9474, 0.8792, 0.7454], ["Mg", 0.3726, 0.7012, 0.8849], ["O", 0.1657, 0.836, 0.6508], ["O", 0.74, 0.0147, 0.9113], ["Al", 0.0658, 0.5953, 0.7777], ["Mg", 0.3957, 0.9722, 0.8679], ["O", 0.8404, 0.1719, 0.6488], ["O", 0.5197, 0.1766, 0.8436], ["Mg", 0.1851, 0.3667, 0.8918], ["O", 0.9037, 0.5301, 0.7526], ["O", 0.3583, 0.6431, 0.8442], ["O", 0.3078, 0.9027, 0.8297], ["O", 0.0162, 0.7663, 0.8595]]}, "structure_after_r2scan": {"lattice_angstrom": [[9.567, 5.524, 0.0], [-9.567, 5.524, 0.0], [0.0, 0.0, 46.017]], "sites_fractional": [["Ga", 0.9959, 0.4948, 0.6067], ["Ga", 0.164, 0.8336, 0.6109], ["Ga", 0.9962, 0.9955, 0.611], ["Ga", 0.1611, 0.3281, 0.6111], ["Ga", 0.3239, 0.6589, 0.611], ["Ga", 0.3266, 0.1614, 0.6093], ["Ga", 0.5001, 0.5032, 0.6086], ["Ga", 0.6674, 0.8285, 0.6084], ["Ga", 0.4922, 0.9964, 0.6104], ["Ga", 0.6649, 0.327, 0.6084], ["Ga", 0.8299, 0.665, 0.6089], ["Ga", 0.8277, 0.1596, 0.6081], ["N", 0.1632, 0.6654, 0.596], ["N", 0.329, 0.9968, 0.5954], ["N", 0.1613, 0.1642, 0.5961], ["N", 0.3277, 0.495, 0.5967], ["N", 0.4952, 0.8276, 0.5974], ["N", 0.4973, 0.3321, 0.5964], ["N", 0.6653, 0.664, 0.5941], ["N", 0.831, 0.9958, 0.5952], ["N", 0.661, 0.1592, 0.5952], ["N", 0.8297, 0.4972, 0.5952], ["N", 0.9977, 0.8307, 0.5959], ["N", 0.9969, 0.3278, 0.5951], ["Ga", 0.167, 0.6677, 0.5534], ["Ga", 0.3327, 0.9994, 0.5533], ["Ga", 0.1656, 0.1665, 0.5537], ["Ga", 0.3321, 0.4992, 0.5537], ["Ga", 0.4993, 0.8327, 0.5541], ["Ga", 0.4995, 0.3332, 0.5536], ["Ga", 0.6668, 0.6665, 0.5524], ["Ga", 0.8337, 0.9995, 0.5531], ["Ga", 0.6657, 0.1653, 0.553], ["Ga", 0.8326, 0.5001, 0.5529], ["Ga", 0.0002, 0.8335, 0.5536], ["Ga", 0.0002, 0.3323, 0.5529], ["N", 0.0, 0.5, 0.5394], ["N", 0.1667, 0.8333, 0.5394], ["N", 0.0, 0.0, 0.5394], ["N", 0.1667, 0.3333, 0.5394], ["N", 0.3333, 0.6667, 0.5394], ["N", 0.3333, 0.1667, 0.5394], ["N", 0.5, 0.5, 0.5394], ["N", 0.6667, 0.8333, 0.5394], ["N", 0.5, 0.0, 0.5394], ["N", 0.6667, 0.3333, 0.5394], ["N", 0.8333, 0.6667, 0.5394], ["N", 0.8333, 0.1667, 0.5394], ["Ga", 0.0, 0.5, 0.4968], ["Ga", 0.1667, 0.8333, 0.4968], ["Ga", 0.0, 0.0, 0.4968], ["Ga", 0.1667, 0.3333, 0.4968], ["Ga", 0.3333, 0.6667, 0.4968], ["Ga", 0.3333, 0.1667, 0.4968], ["Ga", 0.5, 0.5, 0.4968], ["Ga", 0.6667, 0.8333, 0.4968], ["Ga", 0.5, 0.0, 0.4968], ["Ga", 0.6667, 0.3333, 0.4968], ["Ga", 0.8333, 0.6667, 0.4968], ["Ga", 0.8333, 0.1667, 0.4968], ["N", 0.1667, 0.6667, 0.4829], ["N", 0.3333, 1.0, 0.4829], ["N", 0.1667, 0.1667, 0.4829], ["N", 0.3333, 0.5, 0.4829], ["N", 0.5, 0.8333, 0.4829], ["N", 0.5, 0.3333, 0.4829], ["N", 0.6667, 0.6667, 0.4829], ["N", 0.8333, 1.0, 0.4829], ["N", 0.6667, 0.1667, 0.4829], ["N", 0.8333, 0.5, 0.4829], ["N", 0.0, 0.8333, 0.4829], ["N", 1.0, 0.3333, 0.4829], ["Ga", 0.1667, 0.6667, 0.4404], ["Ga", 0.3333, 1.0, 0.4404], ["Ga", 0.1667, 0.1667, 0.4404], ["Ga", 0.3333, 0.5, 0.4404], ["Ga", 0.5, 0.8333, 0.4404], ["Ga", 0.5, 0.3333, 0.4404], ["Ga", 0.6667, 0.6667, 0.4404], ["Ga", 0.8333, 1.0, 0.4404], ["Ga", 0.6667, 0.1667, 0.4404], ["Ga", 0.8333, 0.5, 0.4404], ["Ga", 0.0, 0.8333, 0.4404], ["Ga", 1.0, 0.3333, 0.4404], ["N", 0.0, 0.5, 0.4265], ["N", 0.1667, 0.8333, 0.4265], ["N", 0.0, 0.0, 0.4265], ["N", 0.1667, 0.3333, 0.4265], ["N", 0.3333, 0.6667, 0.4265], ["N", 0.3333, 0.1667, 0.4265], ["N", 0.5, 0.5, 0.4265], ["N", 0.6667, 0.8333, 0.4265], ["N", 0.5, 0.0, 0.4265], ["N", 0.6667, 0.3333, 0.4265], ["N", 0.8333, 0.6667, 0.4265], ["N", 0.8333, 0.1667, 0.4265], ["Ga", 0.0, 0.5, 0.384], ["Ga", 0.1667, 0.8333, 0.384], ["Ga", 0.0, 0.0, 0.384], ["Ga", 0.1667, 0.3333, 0.384], ["Ga", 0.3333, 0.6667, 0.384], ["Ga", 0.3333, 0.1667, 0.384], ["Ga", 0.5, 0.5, 0.384], ["Ga", 0.6667, 0.8333, 0.384], ["Ga", 0.5, 0.0, 0.384], ["Ga", 0.6667, 0.3333, 0.384], ["Ga", 0.8333, 0.6667, 0.384], ["Ga", 0.8333, 0.1667, 0.384], ["N", 0.1667, 0.6667, 0.3701], ["N", 0.3333, 1.0, 0.3701], ["N", 0.1667, 0.1667, 0.3701], ["N", 0.3333, 0.5, 0.3701], ["N", 0.5, 0.8333, 0.3701], ["N", 0.5, 0.3333, 0.3701], ["N", 0.6667, 0.6667, 0.3701], ["N", 0.8333, 1.0, 0.3701], ["N", 0.6667, 0.1667, 0.3701], ["N", 0.8333, 0.5, 0.3701], ["N", 0.0, 0.8333, 0.3701], ["N", 1.0, 0.3333, 0.3701], ["H", 0.3333, 1.0, 0.3479], ["H", 0.1667, 0.1667, 0.3479], ["H", 0.3333, 0.5, 0.3479], ["H", 0.5, 0.8333, 0.3479], ["H", 0.6667, 0.6667, 0.3479], ["H", 0.6667, 0.1667, 0.3479], ["H", 0.8333, 0.5, 0.3479], ["H", 0.0, 0.8333, 0.3479], ["H", 1.0, 0.3333, 0.3479], ["Ga", 0.0061, 0.5036, 0.9998], ["Ga", 0.1666, 0.832, 0.9967], ["Ga", 0.0084, 0.0075, 0.9987], ["Ga", 0.1695, 0.3375, 0.0037], ["Ga", 0.3386, 0.6742, 0.9982], ["Ga", 0.3394, 0.1704, 0.001], ["Ga", 0.5037, 0.5064, 0.0003], ["Ga", 0.6715, 0.8317, 0.9999], ["Ga", 0.5055, 0.0022, 0.9986], ["Ga", 0.667, 0.3383, 0.0008], ["Ga", 0.8327, 0.6662, 0.0011], ["Ga", 0.8354, 0.1713, 0.0028], ["N", 0.1716, 0.6704, 0.0136], ["N", 0.3361, 0.9994, 0.0121], ["N", 0.1708, 0.1696, 0.0149], ["N", 0.3369, 0.5065, 0.0138], ["N", 0.5066, 0.8373, 0.0133], ["N", 0.5026, 0.3398, 0.0148], ["N", 0.6684, 0.6682, 0.0154], ["N", 0.8381, 0.0029, 0.0128], ["N", 0.6672, 0.1697, 0.0146], ["N", 0.8381, 0.501, 0.0139], ["N", 0.0026, 0.838, 0.0127], ["N", 0.0024, 0.3362, 0.0156], ["Ga", 0.1677, 0.6676, 0.0557], ["Ga", 0.3334, 0.9989, 0.0553], ["Ga", 0.1668, 0.1663, 0.0568], ["Ga", 0.3347, 0.5022, 0.0563], ["Ga", 0.5007, 0.8338, 0.0558], ["Ga", 0.5004, 0.3346, 0.0566], ["Ga", 0.6667, 0.6668, 0.0569], ["Ga", 0.8342, 0.9997, 0.056], ["Ga", 0.6657, 0.1667, 0.0566], ["Ga", 0.8342, 0.4999, 0.0562], ["Ga", 0.0011, 0.8343, 0.0555], ["Ga", 0.0002, 0.3344, 0.0573], ["N", 0.0, 0.5, 0.0703], ["N", 0.1667, 0.8333, 0.0703], ["N", 0.0, 0.0, 0.0703], ["N", 0.1667, 0.3333, 0.0703], ["N", 0.3333, 0.6667, 0.0703], ["N", 0.3333, 0.1667, 0.0703], ["N", 0.5, 0.5, 0.0703], ["N", 0.6667, 0.8333, 0.0703], ["N", 0.5, 0.0, 0.0703], ["N", 0.6667, 0.3333, 0.0703], ["N", 0.8333, 0.6667, 0.0703], ["N", 0.8333, 0.1667, 0.0703], ["Ga", 0.0, 0.5, 0.1129], ["Ga", 0.1667, 0.8333, 0.1129], ["Ga", 0.0, 0.0, 0.1129], ["Ga", 0.1667, 0.3333, 0.1129], ["Ga", 0.3333, 0.6667, 0.1129], ["Ga", 0.3333, 0.1667, 0.1129], ["Ga", 0.5, 0.5, 0.1129], ["Ga", 0.6667, 0.8333, 0.1129], ["Ga", 0.5, 0.0, 0.1129], ["Ga", 0.6667, 0.3333, 0.1129], ["Ga", 0.8333, 0.6667, 0.1129], ["Ga", 0.8333, 0.1667, 0.1129], ["N", 0.1667, 0.6667, 0.1268], ["N", 0.3333, 1.0, 0.1268], ["N", 0.1667, 0.1667, 0.1268], ["N", 0.3333, 0.5, 0.1268], ["N", 0.5, 0.8333, 0.1268], ["N", 0.5, 0.3333, 0.1268], ["N", 0.6667, 0.6667, 0.1268], ["N", 0.8333, 1.0, 0.1268], ["N", 0.6667, 0.1667, 0.1268], ["N", 0.8333, 0.5, 0.1268], ["N", 0.0, 0.8333, 0.1268], ["N", 1.0, 0.3333, 0.1268], ["Ga", 0.1667, 0.6667, 0.1693], ["Ga", 0.3333, 1.0, 0.1693], ["Ga", 0.1667, 0.1667, 0.1693], ["Ga", 0.3333, 0.5, 0.1693], ["Ga", 0.5, 0.8333, 0.1693], ["Ga", 0.5, 0.3333, 0.1693], ["Ga", 0.6667, 0.6667, 0.1693], ["Ga", 0.8333, 1.0, 0.1693], ["Ga", 0.6667, 0.1667, 0.1693], ["Ga", 0.8333, 0.5, 0.1693], ["Ga", 0.0, 0.8333, 0.1693], ["Ga", 1.0, 0.3333, 0.1693], ["N", 0.0, 0.5, 0.1832], ["N", 0.1667, 0.8333, 0.1832], ["N", 0.0, 0.0, 0.1832], ["N", 0.1667, 0.3333, 0.1832], ["N", 0.3333, 0.6667, 0.1832], ["N", 0.3333, 0.1667, 0.1832], ["N", 0.5, 0.5, 0.1832], ["N", 0.6667, 0.8333, 0.1832], ["N", 0.5, 0.0, 0.1832], ["N", 0.6667, 0.3333, 0.1832], ["N", 0.8333, 0.6667, 0.1832], ["N", 0.8333, 0.1667, 0.1832], ["Ga", 0.0, 0.5, 0.2258], ["Ga", 0.1667, 0.8333, 0.2258], ["Ga", 0.0, 0.0, 0.2258], ["Ga", 0.1667, 0.3333, 0.2258], ["Ga", 0.3333, 0.6667, 0.2258], ["Ga", 0.3333, 0.1667, 0.2258], ["Ga", 0.5, 0.5, 0.2258], ["Ga", 0.6667, 0.8333, 0.2258], ["Ga", 0.5, 0.0, 0.2258], ["Ga", 0.6667, 0.3333, 0.2258], ["Ga", 0.8333, 0.6667, 0.2258], ["Ga", 0.8333, 0.1667, 0.2258], ["N", 0.1667, 0.6667, 0.2397], ["N", 0.3333, 1.0, 0.2397], ["N", 0.1667, 0.1667, 0.2397], ["N", 0.3333, 0.5, 0.2397], ["N", 0.5, 0.8333, 0.2397], ["N", 0.5, 0.3333, 0.2397], ["N", 0.6667, 0.6667, 0.2397], ["N", 0.8333, 1.0, 0.2397], ["N", 0.6667, 0.1667, 0.2397], ["N", 0.8333, 0.5, 0.2397], ["N", 0.0, 0.8333, 0.2397], ["N", 1.0, 0.3333, 0.2397], ["H", 0.3333, 1.0, 0.2618], ["H", 0.1667, 0.1667, 0.2618], ["H", 0.3333, 0.5, 0.2618], ["H", 0.5, 0.8333, 0.2618], ["H", 0.6667, 0.6667, 0.2618], ["H", 0.6667, 0.1667, 0.2618], ["H", 0.8333, 0.5, 0.2618], ["H", 0.0, 0.8333, 0.2618], ["H", 1.0, 0.3333, 0.2618], ["Mg", 0.5655, 0.5573, 0.8785], ["Mg", 0.163, 0.1614, 0.6736], ["O", 0.6852, 0.8164, 0.9597], ["Al", 0.6803, 0.6569, 0.9392], ["Mg", 0.2795, 0.5327, 0.7741], ["O", 0.0317, 0.4896, 0.9606], ["O", 0.6515, 0.4762, 0.6935], ["O", 0.2491, 0.7821, 0.8922], ["O", 0.6699, 0.9962, 0.6935], ["Mg", 0.6442, 0.0918, 0.8381], ["O", 0.3592, 0.6923, 0.9581], ["Mg", 0.3133, 0.8475, 0.7623], ["O", 0.8406, 0.2031, 0.9625], ["O", 0.738, 0.4298, 0.8598], ["O", 0.8666, 0.9608, 0.8574], ["Mg", 0.3621, 0.5125, 0.6765], ["Mg", 0.851, 0.9621, 0.937], ["O", 0.5253, 0.9023, 0.8624], ["Mg", 0.3141, 0.3378, 0.8262], ["Mg", 0.3627, 0.0584, 0.8121], ["Mg", 0.4174, 0.7977, 0.8252], ["Mg", 0.8202, 0.4903, 0.6665], ["O", 0.0523, 0.5188, 0.859], ["O", 0.1497, 0.1342, 0.7534], ["O", 0.8434, 0.8, 0.9172], ["O", 0.0324, 0.0467, 0.9576], ["O", 0.8155, 0.658, 0.6491], ["O", 0.145, 0.3242, 0.8481], ["O", 0.7212, 0.7028, 0.8547], ["Mg", 0.7585, 0.3835, 0.7833], ["Al", 0.5484, 0.8545, 0.7168], ["Mg", 0.8351, 0.1502, 0.7189], ["O", 0.6725, 0.754, 0.7996], ["Mg", 0.3537, 0.5252, 0.9378], ["Mg", 0.6388, 0.1453, 0.6719], ["Mg", 0.8098, 0.604, 0.8357], ["O", 0.1453, 0.5415, 0.7474], ["Mg", 0.3222, 0.0156, 0.676], ["Mg", 0.8058, 0.5797, 0.7215], ["O", 0.5184, 0.3468, 0.7508], ["Mg", 0.8956, 0.8169, 0.8769], ["O", 0.6027, 0.9631, 0.8037], ["O", 0.7291, 0.2531, 0.9131], ["O", 0.4805, 0.9868, 0.6507], ["Al", 0.1934, 0.2012, 0.9468], ["O", 0.9914, 0.9898, 0.6505], ["Mg", 0.966, 0.7379, 0.9381], ["O", 0.3899, 0.0563, 0.7701], ["Mg", 0.1351, 0.6559, 0.6661], ["O", 0.9197, 0.5625, 0.8066], ["O", 0.3244, 0.1642, 0.6489], ["Mg", 0.9954, 0.4886, 0.7217], ["O", 0.6714, 0.8143, 0.6486], ["O", 0.8255, 0.1956, 0.8609], ["O", 0.8969, 0.0516, 0.8035], ["O", 0.5098, 0.5234, 0.9598], ["Mg", 0.9967, 0.8266, 0.6738], ["O", 0.7857, 0.7647, 0.6985], ["O", 0.9153, 0.3266, 0.6964], ["Al", 0.67, 0.6633, 0.6692], ["O", 0.6364, 0.5079, 0.9139], ["Mg", 0.4939, 0.3515, 0.94], ["O", 0.6647, 0.3181, 0.6484], ["Al", 0.815, 0.1696, 0.8982], ["Mg", 0.7735, 0.1191, 0.7859], ["Al", 0.7615, 0.7855, 0.7366], ["O", 0.3102, 0.652, 0.6518], ["O", 0.1576, 0.3311, 0.9627], ["O", 0.6332, 0.3075, 0.9615], ["Al", 0.0078, 0.3324, 0.9471], ["O", 0.7047, 0.6211, 0.7536], ["Al", 0.5828, 0.823, 0.7825], ["O", 0.2886, 0.3077, 0.9172], ["O", 0.1243, 0.4906, 0.802], ["O", 0.1495, 0.9931, 0.6975], ["O", 0.9643, 0.0865, 0.7047], ["O", 0.9887, 0.4766, 0.6471], ["Mg", 0.0613, 0.0394, 0.7901], ["O", 0.8039, 0.6433, 0.9625], ["Al", 0.5634, 0.4906, 0.7773], ["O", 0.6541, 0.8551, 0.7459], ["O", 0.7276, 0.1728, 0.7489], ["Mg", 0.0914, 0.7767, 0.8207], ["Al", 0.678, 0.1865, 0.9484], ["Mg", 0.5276, 0.1033, 0.7393], ["Al", 0.5006, 0.3398, 0.7135], ["Mg", 0.6693, 0.8625, 0.8788], ["O", 0.516, 0.5226, 0.6492], ["O", 0.3642, 0.3444, 0.6939], ["O", 0.4995, 0.7009, 0.6951], ["O", 0.9539, 0.8403, 0.8088], ["O", 0.9711, 0.6018, 0.9115], ["O", 0.5508, 0.015, 0.9589], ["Mg", 0.4977, 0.3342, 0.6613], ["Mg", 0.7747, 0.4503, 0.9036], ["O", 0.7693, 0.2571, 0.81], ["O", 0.1224, 0.7535, 0.7771], ["O", 0.1391, 0.325, 0.6529], ["O", 0.9877, 0.2493, 0.913], ["O", 0.3896, 0.4439, 0.7856], ["Mg", 0.9573, 0.151, 0.8416], ["Mg", 0.1748, 0.6566, 0.9367], ["Mg", 0.8723, 0.384, 0.8413], ["O", 0.1399, 0.7969, 0.9581], ["O", 0.5016, 0.1849, 0.6994], ["O", 0.2504, 0.1513, 0.8093], ["Al", 0.075, 0.6614, 0.8805], ["Al", 0.9771, 0.3191, 0.6622], ["Mg", 0.925, 0.7201, 0.7745], ["O", 0.3344, 0.1957, 0.9621], ["O", 0.5304, 0.6955, 0.9061], ["Al", 0.5729, 0.3356, 0.8421], ["O", 0.4007, 0.7353, 0.7809], ["O", 0.4239, 0.8991, 0.7252], ["O", 0.4609, 0.3915, 0.8545], ["Al", 0.815, 0.8666, 0.8223], ["O", 0.2238, 0.5305, 0.9102], ["O", 0.9732, 0.6219, 0.694], ["Al", 0.0574, 0.0222, 0.726], ["Mg", 0.5002, 0.8216, 0.6619], ["Mg", 0.8283, 0.9839, 0.6716], ["O", 0.627, 0.4271, 0.8057], ["Mg", 0.3322, 0.2081, 0.7692], ["Al", 0.17, 0.4938, 0.8383], ["Mg", 0.5451, 0.8483, 0.9392], ["O", 0.9379, 0.8682, 0.7461], ["Mg", 0.3621, 0.6866, 0.8853], ["O", 0.1616, 0.8312, 0.6511], ["O", 0.7267, 0.9974, 0.912], ["Al", 0.0508, 0.5679, 0.7781], ["Mg", 0.3746, 0.9471, 0.8677], ["O", 0.8334, 0.1625, 0.6485], ["O", 0.5002, 0.1506, 0.8442], ["Mg", 0.1705, 0.3514, 0.8921], ["O", 0.887, 0.5146, 0.7523], ["O", 0.3417, 0.6163, 0.8455], ["O", 0.2893, 0.8755, 0.8295], ["O", 0.0001, 0.7391, 0.8592]]}, "definitions": "The barrier for holes is the channel's valence edge less the insulator's, and that for electrons is the insulator's conduction edge less the channel's. By our own rule, the glass's valence edge passes over one filled level for every 20 anions, which in oxides usually puts it 0.2 to 0.7 eV under the highest, and with nitrogen can put it further. Its conduction edge passes over up to as many empty levels that are spread over fewer than ten atoms.", "run_times": ["r²SCAN and HSE06 on the channel's crystal (4 atoms): 11 s on 16 vCPUs (Intel Xeon).", "melt, quench and vibrations of the glass with PET-MAD, 6 runs (129 atoms): 3,215 to 3,412 s each on 4 vCPUs (AMD EPYC).", "r²SCAN relaxation of the glass in the DFT code, 6 runs (129 atoms): 93 to 545 s each on 16 vCPUs (AMD EPYC, Intel Xeon).", "levels of the glass in the DFT code, once with HSE06 and twice with dielectric-dependent PBE0, 6 runs (129 atoms): 276 to 616 s each on 16 vCPUs (AMD EPYC, Intel Xeon).", "melt and quench of the insulator on the channel with PET-MAD, 10 runs (306 atoms): 802 to 1,807 s each on 16 vCPUs (AMD EPYC, Intel Xeon).", "r²SCAN relaxation of the stack in the DFT code, 10 runs (396 atoms): 288 to 1,041 s each on 16 vCPUs (AMD EPYC, Intel Xeon)."]}